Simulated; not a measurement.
{"material": "amorphous Ca₀.₈Ta₀.₂O₁.₃ on GaN", "family": "amorphous insulators on GaN and silicon carbide", "design": {"channel": "GaN", "host": "Ca", "guest": "Ta", "share": 0.2, "nitrogen": 0}, "what": "one cell of amorphous Ca₀.₈Ta₀.₂O₁.₃", "formula": "Ca40Ta10O65", "method": "Quenched from the melt with the learned potential PET-MAD, which also gave the vibrations, and relaxed with its cell in r²SCAN (our DFT code). The gap with vibrations is from one snapshot, so its difference from the gap at rest is noisy. A gap is at Γ. It passes over one filled level for every 20 anions, and up to as many empty ones that are spread over fewer than ten atoms. Our DFT code is version 0.2.0, and VASP is version 6.6.1, in our patched build r10. PET-MAD gives forces in two ways, as the gradient of its energy and by a quicker direct prediction, which needn't agree with it. This cell was quenched with the gradient, and the glasses in the method's own check against measurements with the direct forces. The optical permittivity is from r²SCAN in VASP.", "check_against_measurements": {"summary": "Barriers for holes were compared with 18 photoemission values from three groups, mostly of simple oxides on GaN. A change of insulator within one group's values was 0.63 eV off, against 1.03 eV for predicting no change, but among the metal oxides alone it was hardly better than predicting no change. Barriers for electrons failed the same check (1.6 eV off, no better than no change), and oxynitrides, the interface's own dipole and the other properties are unchecked.", "properties": {"barrier for holes": {"bar": "missed, with an error in a change of 0.63 eV, where 0.5 was allowed and predicting no change gives 1.03", "least_change_taken_as_resolved": "0.65 eV"}}, "failed": {"barrier for electrons": "an error in a change of 1.63 eV, against a bar of 0.50 and 1.60 for predicting no change"}}, "known_limit": "Against 12 measured cases on GaN and SiC, ten of this method's conduction edges were within about 0.8 eV, as often high as low. MgO's was about 3 eV too low, and that of an oxide of Al and Ti 1.5 eV too high. So a change in the barrier for electrons between insulators was no better than predicting none.", "caveats": ["By our own rule, a cell is partly crystallised if its cations' strongest Bragg peak is over half a perfect crystal's. Glassy ones have 0.15 to 0.4 of it, and some lie between.", "The hybrid's gaps of these glasses can miss those of real films by about 2 eV either way. Silica's is 9.9 eV against a measured 8.9 (Afanas'ev and Stesmans, 2000), and MgO's barriers on GaN are 2.3 eV for holes and 0.1 for electrons, against a measured 1.2 and 2.8 (Supardan and colleagues, 2019)."], "quench_ps": 14.1, "partly_crystallised": false, "density_g_cm3": 4.281, "optical_permittivity_zz": 3.417, "gap_ev": {"r2scan": 3.752, "hse06": 4.739, "dielectric_dependent_pbe0": 5.848, "dielectric_dependent_pbe0_with_vibrations": 5.665}, "cations": {"Ca": {"anions_around": 5.5, "median_bond_angstrom": 2.35}, "Ta": {"anions_around": 5.5, "median_bond_angstrom": 1.951}}, "largest_force_left_ev_angstrom": 0.026, "structure_from_learned_potential": {"lattice_angstrom": [[12.038, 0.0, 0.0], [0.0, 12.038, 0.0], [0.0, 0.0, 12.038]], "sites_fractional": [["O", 0.3953, 0.766, 0.7121], ["Ca", 0.2129, 0.998, 0.0171], ["O", 0.4973, 0.7545, 0.1554], ["O", 0.6181, 0.4513, 0.5022], ["Ca", 0.5693, 0.3462, 0.3477], ["O", 0.47, 0.8806, 0.3724], ["Ca", 0.4288, 0.1954, 0.1081], ["Ta", 0.078, 0.9106, 0.5663], ["Ca", 0.0085, 0.6603, 0.3973], ["Ta", 0.1022, 0.1589, 0.8321], ["O", 0.8284, 0.8372, 0.8277], ["Ca", 0.446, 0.0592, 0.355], ["O", 0.6056, 0.6081, 0.7367], ["Ca", 0.8075, 0.996, 0.7111], ["O", 0.075, 0.5628, 0.5386], ["Ta", 0.6679, 0.2007, 0.8889], ["Ca", 0.4459, 0.4132, 0.9521], ["Ca", 0.4673, 0.3376, 0.5956], ["O", 0.7611, 0.4681, 0.6804], ["Ca", 0.8769, 0.8888, 0.2288], ["O", 0.3993, 0.1456, 0.5913], ["O", 0.2291, 0.1728, 0.1589], ["Ta", 0.2451, 0.1293, 0.5503], ["O", 0.7372, 0.0625, 0.887], ["O", 0.5999, 0.695, 0.5223], ["Ca", 0.7549, 0.8187, 0.5124], ["O", 0.2162, 0.5568, 0.7661], ["O", 0.1676, 0.8098, 0.9662], ["Ca", 0.1871, 0.5214, 0.1623], ["O", 0.5206, 0.0509, 0.1759], ["O", 0.9119, 0.3522, 0.5279], ["Ca", 0.104, 0.0693, 0.2884], ["O", 0.1172, 0.9242, 0.1649], ["O", 0.555, 0.3153, 0.1663], ["O", 0.7662, 0.3161, 0.854], ["O", 0.6897, 0.5255, 0.2081], ["O", 0.2083, 0.175, 0.7156], ["Ca", 0.6115, 0.0957, 0.5723], ["Ca", 0.5847, 0.6347, 0.0457], ["O", 0.9875, 0.7381, 0.2272], ["Ta", 0.6696, 0.5661, 0.5961], ["Ca", 0.4442, 0.8016, 0.5351], ["Ca", 0.0188, 0.833, 0.8504], ["O", 0.2053, 0.2825, 0.5293], ["Ca", 0.8104, 0.4455, 0.4038], ["Ca", 0.693, 0.1447, 0.2357], ["Ca", 0.364, 0.7509, 0.2887], ["O", 0.8896, 0.0807, 0.2371], ["O", 0.4007, 0.3597, 0.7744], ["O", 0.2383, 0.9719, 0.6058], ["O", 0.7582, 0.3198, 0.2707], ["Ca", 0.8949, 0.5848, 0.1444], ["O", 0.937, 0.8446, 0.0288], ["O", 0.1322, 0.3267, 0.8783], ["Ca", 0.8717, 0.0752, 0.044], ["Ca", 0.2069, 0.6611, 0.6144], ["O", 0.9419, 0.4979, 0.8324], ["O", 0.6067, 0.2014, 0.7396], ["O", 0.1059, 0.0029, 0.846], ["O", 0.7912, 0.1271, 0.5807], ["Ca", 0.9359, 0.5245, 0.6484], ["Ca", 0.9448, 0.3148, 0.2113], ["O", 0.0782, 0.0657, 0.5092], ["Ca", 0.0705, 0.4027, 0.445], ["Ca", 0.623, 0.6548, 0.3317], ["O", 0.5897, 0.1648, 0.3969], ["O", 0.0802, 0.3784, 0.0926], ["O", 0.3768, 0.9364, 0.9361], ["O", 0.626, 0.4506, 0.9938], ["Ta", 0.6965, 0.3873, 0.1231], ["O", 0.7395, 0.9273, 0.09], ["Ta", 0.095, 0.7733, 0.1101], ["O", 0.042, 0.1686, 0.9985], ["Ca", 0.5791, 0.7959, 0.7568], ["Ca", 0.3975, 0.1749, 0.7972], ["O", 0.0604, 0.6207, 0.0551], ["Ta", 0.7784, 0.817, 0.9741], ["Ta", 0.1838, 0.2716, 0.0396], ["O", 0.8455, 0.4158, 0.0712], ["O", 0.6461, 0.9184, 0.6334], ["Ca", 0.9379, 0.3353, 0.9279], ["O", 0.1145, 0.8121, 0.6896], ["Ca", 0.2266, 0.3829, 0.702], ["Ca", 0.9242, 0.1686, 0.4596], ["O", 0.9228, 0.9021, 0.589], ["Ca", 0.2725, 0.8895, 0.7759], ["O", 0.3172, 0.6755, 0.4564], ["Ca", 0.3567, 0.7555, 0.0102], ["O", 0.3041, 0.3693, 0.0693], ["O", 0.0983, 0.8244, 0.4451], ["O", 0.4268, 0.5961, 0.9498], ["O", 0.2231, 0.4778, 0.3403], ["Ca", 0.1056, 0.5254, 0.9021], ["O", 0.4011, 0.3599, 0.4131], ["O", 0.459, 0.5671, 0.324], ["Ca", 0.548, 0.9788, 0.9976], ["O", 0.363, 0.4975, 0.5832], ["O", 0.9573, 0.4957, 0.3057], ["O", 0.8063, 0.6184, 0.5231], ["O", 0.2588, 0.1654, 0.936], ["Ca", 0.2483, 0.2822, 0.3297], ["O", 0.2318, 0.7106, 0.1641], ["O", 0.7402, 0.8087, 0.3278], ["Ca", 0.4039, 0.5813, 0.7623], ["O", 0.0612, 0.2466, 0.3338], ["O", 0.5188, 0.1833, 0.9477], ["Ca", 0.5973, 0.886, 0.2324], ["O", 0.776, 0.6657, 0.0085], ["O", 0.2711, 0.1061, 0.3945], ["O", 0.9642, 0.1925, 0.7751], ["Ca", 0.8123, 0.2836, 0.672], ["O", 0.7322, 0.2194, 0.0531], ["Ta", 0.3517, 0.518, 0.4243], ["Ca", 0.7557, 0.5116, 0.8635], ["O", 0.6209, 0.813, 0.9373]]}, "structure_after_r2scan": {"lattice_angstrom": [[11.76, -0.189, -0.362], [-0.189, 12.173, -0.097], [-0.362, -0.097, 12.08]], "sites_fractional": [["O", 0.3958, 0.7611, 0.7093], ["Ca", 0.2137, 0.9914, 0.0105], ["O", 0.5082, 0.7505, 0.1645], ["O", 0.6381, 0.4946, 0.4568], ["Ca", 0.5643, 0.3536, 0.3423], ["O", 0.4695, 0.8957, 0.372], ["Ca", 0.4342, 0.1855, 0.0907], ["Ta", 0.0678, 0.9116, 0.5717], ["Ca", 0.0758, 0.6504, 0.3764], ["Ta", 0.0868, 0.145, 0.8317], ["O", 0.7956, 0.8401, 0.8232], ["Ca", 0.4262, 0.0596, 0.324], ["O", 0.6107, 0.6066, 0.7394], ["Ca", 0.7853, 0.019, 0.7198], ["O", 0.0769, 0.5623, 0.5371], ["Ta", 0.686, 0.2009, 0.8976], ["Ca", 0.4425, 0.4063, 0.9542], ["Ca", 0.4199, 0.339, 0.5869], ["O", 0.7424, 0.4525, 0.6611], ["Ca", 0.8934, 0.8762, 0.272], ["O", 0.3957, 0.1437, 0.6061], ["O", 0.2413, 0.164, 0.1674], ["Ta", 0.2371, 0.1276, 0.5554], ["O", 0.742, 0.0583, 0.9111], ["O", 0.5928, 0.7038, 0.5262], ["Ca", 0.757, 0.8259, 0.5294], ["O", 0.2205, 0.5503, 0.7659], ["O", 0.1632, 0.7902, 0.9475], ["Ca", 0.2054, 0.5154, 0.1404], ["O", 0.5318, 0.0464, 0.1662], ["O", 0.919, 0.3498, 0.535], ["Ca", 0.1002, 0.0692, 0.2848], ["O", 0.1258, 0.9165, 0.157], ["O", 0.554, 0.3143, 0.1602], ["O", 0.7881, 0.3165, 0.8612], ["O", 0.6894, 0.5264, 0.2023], ["O", 0.1922, 0.1705, 0.7177], ["Ca", 0.5942, 0.0971, 0.5589], ["Ca", 0.5892, 0.6286, 0.0526], ["O", 0.9952, 0.7355, 0.2167], ["Ta", 0.6683, 0.5775, 0.5943], ["Ca", 0.4565, 0.8292, 0.5425], ["Ca", 0.9928, 0.8499, 0.8175], ["O", 0.2236, 0.2874, 0.542], ["Ca", 0.8175, 0.4496, 0.4079], ["Ca", 0.689, 0.1518, 0.244], ["Ca", 0.3671, 0.7578, 0.2854], ["O", 0.8933, 0.0693, 0.2579], ["O", 0.3931, 0.358, 0.7726], ["O", 0.2344, 0.9675, 0.6066], ["O", 0.7602, 0.3245, 0.2772], ["Ca", 0.8927, 0.5862, 0.1511], ["O", 0.948, 0.8277, 0.0028], ["O", 0.1218, 0.3037, 0.8844], ["Ca", 0.8749, 0.0669, 0.065], ["Ca", 0.2221, 0.657, 0.6169], ["O", 0.9429, 0.52, 0.8248], ["O", 0.643, 0.176, 0.7424], ["O", 0.1165, 0.9931, 0.8369], ["O", 0.78, 0.1228, 0.5608], ["Ca", 0.9353, 0.5225, 0.6425], ["Ca", 0.9487, 0.3278, 0.2198], ["O", 0.0713, 0.0665, 0.5163], ["Ca", 0.0784, 0.3995, 0.4547], ["Ca", 0.6228, 0.6493, 0.3351], ["O", 0.5648, 0.1743, 0.3863], ["O", 0.086, 0.3571, 0.1018], ["O", 0.379, 0.9332, 0.9396], ["O", 0.6294, 0.4425, 0.9874], ["Ta", 0.6981, 0.3868, 0.123], ["O", 0.7596, 0.9078, 0.1006], ["Ta", 0.0927, 0.7683, 0.0961], ["O", 0.0542, 0.1369, 0.9991], ["Ca", 0.5912, 0.7926, 0.7602], ["Ca", 0.3931, 0.1724, 0.7978], ["O", 0.0594, 0.6064, 0.0524], ["Ta", 0.7785, 0.8085, 0.9752], ["Ta", 0.1877, 0.2556, 0.0442], ["O", 0.8504, 0.4191, 0.0805], ["O", 0.6227, 0.9228, 0.6288], ["Ca", 0.9593, 0.3808, 0.9416], ["O", 0.1127, 0.7991, 0.68], ["Ca", 0.2059, 0.3741, 0.729], ["Ca", 0.9191, 0.1674, 0.4536], ["O", 0.9262, 0.9186, 0.6355], ["Ca", 0.2742, 0.8802, 0.7777], ["O", 0.2809, 0.6811, 0.4353], ["Ca", 0.3689, 0.7545, 0.0114], ["O", 0.3086, 0.3611, 0.0728], ["O", 0.0357, 0.8399, 0.438], ["O", 0.4232, 0.5883, 0.9564], ["O", 0.2104, 0.4804, 0.3304], ["Ca", 0.1019, 0.6155, 0.8743], ["O", 0.3975, 0.379, 0.406], ["O", 0.4433, 0.5858, 0.3155], ["Ca", 0.5598, 0.9763, 0.9937], ["O", 0.373, 0.5217, 0.5739], ["O", 0.9612, 0.4977, 0.3099], ["O", 0.8089, 0.6476, 0.5753], ["O", 0.2763, 0.1627, 0.9452], ["Ca", 0.2478, 0.2836, 0.3272], ["O", 0.2378, 0.7108, 0.1518], ["O", 0.7428, 0.8047, 0.3459], ["Ca", 0.4124, 0.577, 0.7661], ["O", 0.0631, 0.2449, 0.3401], ["O", 0.5303, 0.1917, 0.9375], ["Ca", 0.6081, 0.8874, 0.2405], ["O", 0.7761, 0.6584, 0.0034], ["O", 0.264, 0.1074, 0.4024], ["O", 0.9433, 0.1538, 0.7683], ["Ca", 0.8079, 0.2763, 0.6697], ["O", 0.741, 0.221, 0.0655], ["Ta", 0.3445, 0.5325, 0.4159], ["Ca", 0.7485, 0.5073, 0.8509], ["O", 0.6115, 0.8034, 0.9469]]}, "run_times": ["r²SCAN and HSE06 on the channel's crystal in our DFT code (4 atoms): 11 s on 16 vCPUs (Intel Xeon).", "melt and quench of the insulator on the channel with PET-MAD, 10 runs (292 atoms): 1,267 to 3,493 s each on 16 vCPUs (AMD EPYC, Intel Xeon).", "r²SCAN relaxation of the stack in our DFT code, 10 runs (382 atoms): 546 to 2,180 s each on 16 vCPUs (Intel Xeon).", "melt, quench and vibrations of the glass with PET-MAD, on its energy's gradient, 6 runs (115 atoms): 4,521 to 5,007 s each on 4 vCPUs (AMD EPYC).", "r²SCAN relaxation of the glass in our DFT code, 6 runs (115 atoms): 109 to 456 s each on 16 vCPUs (AMD EPYC, Intel Xeon).", "levels of the glass in our DFT code, once with HSE06 and twice with dielectric-dependent PBE0, 6 runs (115 atoms): 312 to 505 s each on 16 vCPUs (AMD EPYC, Intel Xeon)."]}